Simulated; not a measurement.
{"formula": "Li2Se2O7", "space_group": "Pnma", "property": "electric field gradients and quadrupole couplings", "method": {"name": "r²SCAN", "program": "dft", "known_error": "In our tests on 74 crystals, 83 quadrupole couplings of various elements lay typically 10% from the measured ones, and within 25% four times in five, though small ones can be far off."}, "notes": ["The gradients are for atoms at rest. Vzz is the tensor's principal value of largest size. A coupling is the size of eQVzz/h, for the isotope's tabulated quadrupole moment Q (Stone, IAEA, INDC(NDS)-0833, 2021). A site's number counts its element's sites in the structure's order.", "The remaining notes are on the crystal's structure and ground state.", "The gap in r²SCAN is typically 20 to 30% too narrow, by our tests."], "caution": "Some of these results are doubtful; see the notes after them.", "values": {"sites": {"Li": {"Vzz_1e21_V_per_m2": 0.061, "asymmetry": 0.66, "Vzz_axis": "at 87° to its shortest bond (to O)", "isotope": "7Li", "quadrupole_coupling_size_MHz": 0.059, "highest_NQR_line_MHz": 0.032}, "Se1": {"Vzz_1e21_V_per_m2": 16.8, "asymmetry": 0.13}, "Se2": {"Vzz_1e21_V_per_m2": 12.9, "asymmetry": 0.09}, "O1": {"Vzz_1e21_V_per_m2": 18.0, "asymmetry": 0.11, "isotope": "17O", "quadrupole_coupling_size_MHz": 11.1, "highest_NQR_line_MHz": 3.33}, "O2": {"Vzz_1e21_V_per_m2": 17.9, "asymmetry": 0.17, "isotope": "17O", "quadrupole_coupling_size_MHz": 11.1, "highest_NQR_line_MHz": 3.3}, "O3": {"Vzz_1e21_V_per_m2": -16.2, "asymmetry": 0.97, "isotope": "17O", "quadrupole_coupling_size_MHz": 10.0, "highest_NQR_line_MHz": 2.66}, "O4": {"Vzz_1e21_V_per_m2": 18.1, "asymmetry": 0.11, "isotope": "17O", "quadrupole_coupling_size_MHz": 11.2, "highest_NQR_line_MHz": 3.36}, "O5": {"Vzz_1e21_V_per_m2": 18.2, "asymmetry": 0.2, "isotope": "17O", "quadrupole_coupling_size_MHz": 11.3, "highest_NQR_line_MHz": 3.36}}}, "structure": {"cell": {"a": 13.834, "b": 8.413, "c": 5.071}, "sites": [["Li", "8d", 0.1006, 0.0679, 0.0893], ["Se", "4c", 0.2801, 0.25, 0.7596], ["Se", "4c", 0.4965, 0.25, 0.8934], ["O", "4c", 0.0605, 0.25, 0.3393], ["O", "4c", 0.1852, 0.25, 0.9462], ["O", "4c", 0.3761, 0.25, 0.0108], ["O", "8d", 0.0076, 0.0882, 0.7788], ["O", "8d", 0.2054, 0.588, 0.0955]], "relaxed_in": "r²SCAN", "starting_structure": "a calculated one from the Materials Project"}, "ground_state": {"method": "r²SCAN", "program": "dft", "energy_above_hull_meV_per_atom": 17, "magnetic_order": "none"}, "notes_on_the_results": {"notes": ["Where the asymmetry is near 1, Vzz's sign and axis say little.", "The remaining notes are on the crystal's structure and ground state.", "Learned potentials relaxed some other structures of this formula and put them higher, and DFT didn't calculate them, so one may still be lower."]}, "run_times": {"this_property": ["r²SCAN single point with electric field gradients (44 atoms, 72 k-points): 18 s on 16 vCPUs (AMD EPYC)."]}}